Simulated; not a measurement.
{"formula": "BaSr2CoO5", "space_group": "I4/mcm", "property": "refractive index and optical absorption", "method": {"name": "r²SCAN+U by independent particles, moved to HSE06's gap, without excitons, local fields, phonons or spin–orbit coupling", "program": "dft", "known_error": "We have no test on magnets, and in our tests on 54 other crystals with direct gaps over 1.2 eV, it missed the refractive index measured below the gap by 3% on average."}, "notes": ["The onsets share the error of HSE06's gap. In our tests on 44 magnetic insulators of 3d metals, HSE06 missed the measured gap, mostly an edge of absorption, by 0.7 eV on average, and was usually too wide.", "The remaining notes are on the crystal's structure and ground state.", "In our tests on oxides, the gap in r²SCAN with a U missed measured ones by 0.5 eV on average, and was about as often too wide as too narrow.", "r²SCAN+U can choose the wrong magnetic order, or give one to a crystal that really has none."], "caution": "Some of these results are doubtful; see the notes after them.", "values": {"refractive_index_at_long_wavelengths": 2.14, "electronic_permittivity": 4.58, "refractive_index_at_589_nm": 2.51, "refractive_index_at_589_nm_by_polarisation": {"across c": 2.43, "along c": 2.77}, "birefringence_at_long_wavelengths": 0.166, "birefringence_at_589_nm": 0.333, "abbe_number": null, "onset_of_direct_absorption_at_1_per_μm_eV": 1.89, "onset_above_band_gap_eV": 0.07, "onset_of_direct_absorption_at_10_per_μm_eV": 1.96, "direct_absorption_at_589_nm_per_μm": 15, "efficiency_of_an_ideal_solar_cell_0.5_μm_thick_by_direct_absorption_percent": 24.2}, "structure": {"cell": {"a": 6.99, "c": 11.319}, "sites": [["Ba", "4a", 0, 0, 0.25], ["Sr", "8h", 0.1769, 0.6769, 0], ["Co", "4b", 0, 0.5, 0.25], ["O", "4c", 0, 0, 0], ["O", "16l", 0.1397, 0.6397, 0.3506]], "relaxed_in": "r²SCAN+U (U = 2.3 eV on Co)", "starting_structure": "a calculated one from the Alexandria database"}, "ground_state": {"method": "r²SCAN+U", "program": "dft", "energy_above_hull_meV_per_atom": 0, "magnetic_order": "antiferromagnetic"}, "notes_on_the_results": {"notes": ["Every transition is moved up by 1.08 eV, which makes the least direct gap 1.82 eV, as in HSE06. That is also its band gap.", "The transition across r²SCAN+U's least direct gap is forbidden or nearly so: its Kane energy 2|p|²/m is under 0.01 eV. The first transition at that point whose mean Kane energy is 1 eV or more lies 2.98 eV higher.", "Some polarisation reaches 1 per μm at 1.88 eV, and at 1.99 eV all of them do, a spread of 0.11 eV. By axis, it is first reached at 1.99 eV across c and 1.88 eV along c.", "Up to 9 eV, the mean ε₂, smoothed, has 5 peaks, of which the lowest in energy and the most prominent are 2.7 at 2.1 eV, 2.9 at 3.8 eV, 2.5 at 4.8 eV and 3.2 at 7.2 eV.", "Light of 589 nm lies above the direct gap, so the index there is the real part of a complex one, which we haven't tested and which can change fast with the wavelength. The mean index doesn't rise from 656 nm to 486, where it is 2.70 and 2.19, so it has no Abbe number.", "Sunlight (AM1.5G) offers 19.0 mA/cm² above the band gap of 1.82 eV, of which a film 500 nm thick on a mirror, with no reflection at its front, absorbs 17.3. With only the radiative loss of a perfect absorber with that gap, a film's efficiency would be 24.2%. That is as uncertain as the absorption near the edge.", "The shift exceeds the gap that it corrects, so the strength of the absorption near the edge is uncertain. Where that absorption is strong, the index is uncertain too, even at long wavelengths. In a magnet one shift for all transitions is crude, and those within an ion's own shell, which colour many such crystals, are missing."]}, "run_times": {"this_property": ["HSE06 single point with band energies (36 atoms, 18 k-points, bands at 4 k-points, spin-polarised): 60 s on 32 vCPUs (AMD EPYC).", "r²SCAN+U single point with independent-particle optics, 2 runs (36 atoms, 72 k-points, spin-polarised): 60 s (1 k-point for the optics, 127 empty bands) and 34 min (195 empty bands) on 16 vCPUs (AMD EPYC).", "Together these used 9.8 vCPU-hours."]}}